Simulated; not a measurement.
{"series": "Core levels after a step on several surfaces: first WF₆ binds at X–H and loses F as HF; and in this step NH₃ replaces the grafted group's F with NH₂, releasing HF", "what_changes": "the surface", "about": "These values are gathered from the members' own records, and the series may have further members that aren't given here. A pair of members is compared in the methods that have both. The methods disagree on it if two put it in opposite orders, each by more than any stated margin, and it's otherwise too close to tell if one is within that margin. Signs are counted likewise. A percentage is null where the mean size is within the margin. Agreement between methods doesn't show that they're right.", "quantities": [{"quantity": "W 4f7/2 binding energy from the clean face's vacuum level, in eV", "methods_and_checks": ["Plane-wave PAW DFT in VASP 6.6.1, as the difference of total energies with and without a core hole, corrected on a surface for the hole's periodic images. Each functional takes the same structure, which r²SCAN+rVV10 in our DFT code relaxed, mostly from a learned potential's proposal. Each element's binding energies are tied to one measured line, so the functionals' agreement on their size shows little, and it's their changes between members that test them. The runs have a frozen core, and on our test molecules r²SCAN's 2p shifts of Al, Si, P and S were on average 6 to 7% larger than all-electron PySCF's, by up to 0.6 eV, and some metals' were off by as large a share or more. A small shift whose initial- and final-state parts nearly cancel can be off by a larger one. A member with unlike atoms of an element gives the sort that its note names. Unless the quantity names an element, that atom can be of another element from one member to the next, as the one that binds comes first. Outside metals each face has its own zero, its vacuum level, so a change of binding energy between faces includes that of their potentials, and spectra wouldn't show it as it stands. Members can differ in their site and coverage, and their own records have the known errors."], "members": [{"member": "α-cristobalite SiO₂(101) with 4.9 single silanols per nm²", "note": "4f7/2 of W in F4H2NW, bonded to 4 F and N, and to O of the surface; its own record has a doubt; its sort is unchecked against measurements. Its energy was slow to settle, probably as electrons drifted into a level that the hole pulls down, so every functional's value may include some or all of that transfer.", "r²SCAN": 42.91, "HSE06": 43.4, "PBEsol": 42.33}, {"member": "β-Si₃N₄(0001) with 6.0 NH₂ and 6.0 NH per nm²", "note": "4f7/2 of W in F4H2NW, bonded to 4 F and N, and to N of the surface; its own record has a doubt; its sort is unchecked against measurements. Its energy was slow to settle, probably as electrons drifted into a level that the hole pulls down, so every functional's value may include some or all of that transfer.", "r²SCAN": 38.67, "HSE06": 39.0, "PBEsol": 38.22}], "agreement": {"margin": 0.1, "all methods": {"on_each_member's_sign": {"agree": 2, "disagree": 0}, "on_each_pair's_order": {"agree": 1, "disagree": 0}}, "HSE06 against r²SCAN": {"on_each_member's_sign": {"agree": 2, "disagree": 0}, "on_each_pair's_order": {"agree": 1, "disagree": 0}, "mean_difference": 0.41, "mean_absolute_difference_as_percent_of_the_mean_size": 1.0, "mean_absolute_difference_in_changes_between_members_as_percent_of_their_mean_size": 3.8}, "PBEsol against r²SCAN": {"on_each_member's_sign": {"agree": 2, "disagree": 0}, "on_each_pair's_order": {"agree": 1, "disagree": 0}, "mean_difference": -0.515, "mean_absolute_difference_as_percent_of_the_mean_size": 1.3, "mean_absolute_difference_in_changes_between_members_as_percent_of_their_mean_size": 3.1}}}, {"quantity": "F 1s binding energy from the clean face's vacuum level, in eV", "methods_and_checks": ["Plane-wave PAW DFT in VASP 6.6.1, as the difference of total energies with and without a core hole, corrected on a surface for the hole's periodic images. Each functional takes the same structure, which r²SCAN+rVV10 in our DFT code relaxed, mostly from a learned potential's proposal. Each element's binding energies are tied to one measured line, so the functionals' agreement on their size shows little, and it's their changes between members that test them. The runs have a frozen core, and on our test molecules r²SCAN's 2p shifts of Al, Si, P and S were on average 6 to 7% larger than all-electron PySCF's, by up to 0.6 eV, and some metals' were off by as large a share or more. A small shift whose initial- and final-state parts nearly cancel can be off by a larger one. A member with unlike atoms of an element gives the sort that its note names. Unless the quantity names an element, that atom can be of another element from one member to the next, as the one that binds comes first. Outside metals each face has its own zero, its vacuum level, so a change of binding energy between faces includes that of their potentials, and spectra wouldn't show it as it stands. Members can differ in their site and coverage, and their own records have the known errors."], "members": [{"member": "α-cristobalite SiO₂(101) with 4.9 single silanols per nm²", "note": "1s of F in F4H2NW, bonded to W; its own record has a doubt; its sort is unchecked against measurements", "r²SCAN": 691.35, "HSE06": 691.34, "PBEsol": 691.31}, {"member": "β-Si₃N₄(0001) with 6.0 NH₂ and 6.0 NH per nm²", "note": "1s of F in F4H2NW, bonded to W; the mean of 1 at 687.36 and 3 at 688.20 in r²SCAN; its sort is unchecked against measurements", "r²SCAN": 687.99, "HSE06": 687.94, "PBEsol": 688.03}], "agreement": {"margin": 0.1, "all methods": {"on_each_member's_sign": {"agree": 2, "disagree": 0}, "on_each_pair's_order": {"agree": 1, "disagree": 0}}, "HSE06 against r²SCAN": {"on_each_member's_sign": {"agree": 2, "disagree": 0}, "on_each_pair's_order": {"agree": 1, "disagree": 0}, "mean_difference": -0.03, "mean_absolute_difference_as_percent_of_the_mean_size": 0.0, "mean_absolute_difference_in_changes_between_members_as_percent_of_their_mean_size": 1.2}, "PBEsol against r²SCAN": {"on_each_member's_sign": {"agree": 2, "disagree": 0}, "on_each_pair's_order": {"agree": 1, "disagree": 0}, "mean_difference": 0.0, "mean_absolute_difference_as_percent_of_the_mean_size": 0.0, "mean_absolute_difference_in_changes_between_members_as_percent_of_their_mean_size": 2.4}}}, {"quantity": "N 1s binding energy from the clean face's vacuum level, in eV", "methods_and_checks": ["Plane-wave PAW DFT in VASP 6.6.1, as the difference of total energies with and without a core hole, corrected on a surface for the hole's periodic images. Each functional takes the same structure, which r²SCAN+rVV10 in our DFT code relaxed, mostly from a learned potential's proposal. Each element's binding energies are tied to one measured line, so the functionals' agreement on their size shows little, and it's their changes between members that test them. The runs have a frozen core, and on our test molecules r²SCAN's 2p shifts of Al, Si, P and S were on average 6 to 7% larger than all-electron PySCF's, by up to 0.6 eV, and some metals' were off by as large a share or more. A small shift whose initial- and final-state parts nearly cancel can be off by a larger one. A member with unlike atoms of an element gives the sort that its note names. Unless the quantity names an element, that atom can be of another element from one member to the next, as the one that binds comes first. Outside metals each face has its own zero, its vacuum level, so a change of binding energy between faces includes that of their potentials, and spectra wouldn't show it as it stands. Members can differ in their site and coverage, and their own records have the known errors."], "members": [{"member": "α-cristobalite SiO₂(101) with 4.9 single silanols per nm²", "note": "1s of N in F4H2NW, bonded to 2 H and W; its own record has a doubt; its sort is unchecked against measurements", "r²SCAN": 404.68, "HSE06": 404.82, "PBEsol": 404.63}, {"member": "β-Si₃N₄(0001) with 6.0 NH₂ and 6.0 NH per nm²", "note": "1s of N in F4H2NW, bonded to 2 H and W; its sort is unchecked against measurements", "r²SCAN": 402.07, "HSE06": 402.14, "PBEsol": 402.1}], "agreement": {"margin": 0.1, "all methods": {"on_each_member's_sign": {"agree": 2, "disagree": 0}, "on_each_pair's_order": {"agree": 1, "disagree": 0}}, "HSE06 against r²SCAN": {"on_each_member's_sign": {"agree": 2, "disagree": 0}, "on_each_pair's_order": {"agree": 1, "disagree": 0}, "mean_difference": 0.105, "mean_absolute_difference_as_percent_of_the_mean_size": 0.0, "mean_absolute_difference_in_changes_between_members_as_percent_of_their_mean_size": 2.7}, "PBEsol against r²SCAN": {"on_each_member's_sign": {"agree": 2, "disagree": 0}, "on_each_pair's_order": {"agree": 1, "disagree": 0}, "mean_difference": -0.01, "mean_absolute_difference_as_percent_of_the_mean_size": 0.0, "mean_absolute_difference_in_changes_between_members_as_percent_of_their_mean_size": 3.1}}}, {"quantity": "shift from the substrate's own line, of a surface atom that the species has changed, in eV", "methods_and_checks": ["Plane-wave PAW DFT in VASP 6.6.1, as the difference of total energies with and without a core hole, corrected on a surface for the hole's periodic images. Each functional takes the same structure, which r²SCAN+rVV10 in our DFT code relaxed, mostly from a learned potential's proposal. Each element's binding energies are tied to one measured line, so the functionals' agreement on their size shows little, and it's their changes between members that test them. The runs have a frozen core, and on our test molecules r²SCAN's 2p shifts of Al, Si, P and S were on average 6 to 7% larger than all-electron PySCF's, by up to 0.6 eV, and some metals' were off by as large a share or more. A small shift whose initial- and final-state parts nearly cancel can be off by a larger one. A member with unlike atoms of an element gives the sort that its note names. Unless the quantity names an element, that atom can be of another element from one member to the next, as the one that binds comes first. Outside metals each face has its own zero, its vacuum level, so a change of binding energy between faces includes that of their potentials, and spectra wouldn't show it as it stands. Members can differ in their site and coverage, and their own records have the known errors."], "members": [{"member": "α-cristobalite SiO₂(101) with 4.9 single silanols per nm²", "note": "1s of surface O bonded to Si, and to W of the species; its own record has a doubt; its sort is unchecked against measurements", "r²SCAN": 0.47, "HSE06": 0.53, "PBEsol": 0.49}, {"member": "β-Si₃N₄(0001) with 6.0 NH₂ and 6.0 NH per nm²", "note": "1s of surface N bonded to Si, and to W of the species; its sort is unchecked against measurements", "r²SCAN": 0.14, "HSE06": 0.27, "PBEsol": 0.16}], "agreement": {"margin": 0.1, "all methods": {"on_each_member's_sign": {"agree": 2, "disagree": 0}, "on_each_pair's_order": {"agree": 1, "disagree": 0}}, "HSE06 against r²SCAN": {"on_each_member's_sign": {"agree": 2, "disagree": 0}, "on_each_pair's_order": {"agree": 1, "disagree": 0}, "mean_difference": 0.095, "mean_absolute_difference_as_percent_of_the_mean_size": 31.1, "mean_absolute_difference_in_changes_between_members_as_percent_of_their_mean_size": 21.2}, "PBEsol against r²SCAN": {"on_each_member's_sign": {"agree": 2, "disagree": 0}, "on_each_pair's_order": {"agree": 1, "disagree": 0}, "mean_difference": 0.02, "mean_absolute_difference_as_percent_of_the_mean_size": 6.6, "mean_absolute_difference_in_changes_between_members_as_percent_of_their_mean_size": 0.0}}}]}